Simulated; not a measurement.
{"formula": "ZrGe2O6", "space_group": "P-31m", "property": "dielectric response", "method": {"name": "r²SCAN perturbation theory, at 0 K", "program": "dft", "known_error": "In our tests against measurements, in r²SCAN, electronic permittivities under 5, in transition metals' compounds, were typically 10% off (4 crystals), and static ones from 20 to 40 were 16% off (20, mostly measured at room temperature)."}, "notes": ["The indices and the reflectance, at normal incidence, hold well below the gap and above the vibrations, and the polarisability is by Clausius and Mossotti's relation. A single permittivity is a mean over directions, and the single index and the reflectance follow from the mean electronic permittivity. The principal indices are listed lowest first, and the birefringence is their spread.", "Tensors have x along a and y in the plane of a and b, and a Born tensor is that of the atom at its site's listed position, with a row for each direction of the field.", "The listed frequencies are harmonic, at Γ and transverse, with each degenerate set given once. Stability away from Γ wasn't calculated.", "The remaining notes are on the crystal's structure and ground state.", "The gap in r²SCAN is typically 20 to 30% too narrow, by our tests."], "structure": {"cell": {"a": 4.871, "c": 4.579}, "sites": [["Zr", "1a", 0, 0, 0], ["Ge", "2d", "1/3", "2/3", 0.5], ["O", "6k", 0.3528, 0, 0.2736]], "relaxed_in": "r²SCAN", "starting_structure": "a calculated one, made by putting other elements into a structure from the Materials Project or the Crystallography Open Database and relaxing it with the learned potential PET-OMat"}, "values": {"static_permittivity": 20.5, "electronic_permittivity": 4.28, "ionic_permittivity": 16.3, "refractive_index": 2.07, "principal_refractive_indices": [2.066, 2.066, 2.07], "birefringence": 0.004, "reflectance_below_the_gap": 0.121, "electronic_polarisability_Å3_per_formula_unit": 11.7, "static_permittivity_tensor": [[19.9, 0, 0], [0, 19.9, 0], [0, 0, 21.9]], "electronic_permittivity_tensor": [[4.27, 0, 0], [0, 4.27, 0], [0, 0, 4.29]], "born_charges_e": [{"site": "Zr", "mean": 5.82, "tensor": [[5.55, 0, 0], [0, 5.55, 0], [0, 0, 6.37]]}, {"site": "Ge", "mean": 4.27, "tensor": [[4.43, 0, 0], [0, 4.43, 0], [0, 0, 3.96]]}, {"site": "O", "mean": -2.39, "tensor": [[-2.65, 0, -1.06], [0, -2.15, 0], [-1.17, 0, -2.38]]}], "infrared_active_frequencies_cm-1": [212, 218, 340, 395, 466, 469, 539], "permittivity_that_each_adds": [4.75, 3.71, 3.06, 0.48, 1.67, 2.54, 0.06], "other_optical_frequencies_cm-1": [182, 313, 382, 465, 481, 570, 647, 691, 768], "highest_polar_longitudinal_frequency_cm-1": 776}, "ground_state": {"method": "r²SCAN", "program": "dft", "energy_above_hull_meV_per_atom": 35, "magnetic_order": "none"}, "notes_on_the_results": {"notes": ["Of the 16.3 that the ions add to the mean permittivity, 4.75 comes from the vibration at 212 cm⁻¹ (kinetic energy 71% Zr, 17% O and 12% Ge), 3.71 from that at 218 cm⁻¹ (58% Zr and 40% O) and 3.06 from that at 340 cm⁻¹ (67% O and 32% Ge). The polar vibrations' mean frequency, weighted by what each adds and taken over inverse squares, is 265 cm⁻¹.", "The lowest optical vibration's kinetic energy is 96% Ge, and the highest one's 100% O.", "The structure's symmetry forbids piezoelectricity."]}, "run_times": {"this_property": ["r²SCAN DFPT Γ-point phonons, permittivity and Born charges with their ground state (9 atoms, 5×5×5 k-mesh, further k-points of its own for the field's response): 12 s on 16 vCPUs (AMD EPYC)."]}}